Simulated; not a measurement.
{"formula": "ZrRu5Al4", "space_group": "P4/mmm", "property": "Mössbauer parameters", "of": {"nucleus": "99Ru"}, "method": {"name": "r²SCAN", "program": "dft", "known_error": "In our tests its isomer shifts missed 11 measured ones by 0.06 mm/s on average, of a range of 1.9."}, "notes": ["The parameters are for atoms at rest. Velocities are for the γ ray of 89.4 keV. The coupling is eQVzz, for the excited level's tabulated quadrupole moment Q of +231 mb (Stone, IAEA, INDC(NDS)-0833, 2021). A site's number counts its element's sites in the structure's order.", "The isomer shift is against Ru metal, from the density at the nucleus by a straight line that is fitted to the measured shifts of 11 sites. Four of those are complex ions, which we calculated in salts of our own choice. We haven't compared this nucleus's calculated couplings with measured ones."], "values": {"sites": {"Ru1": {"isomer_shift_mm_per_s": -0.42, "quadrupole_coupling_mm_per_s": -0.15, "Vzz_1e21_V_per_m2": -1.98, "asymmetry": 0, "Vzz_axis": "along c (towards a neighbouring Ru)"}, "Ru2": {"isomer_shift_mm_per_s": -0.23, "quadrupole_coupling_mm_per_s": 0.14, "Vzz_1e21_V_per_m2": 1.77, "asymmetry": 0, "Vzz_axis": "along c (towards a neighbouring Ru)"}, "Ru3": {"isomer_shift_mm_per_s": -0.42, "quadrupole_coupling_mm_per_s": -0.15, "Vzz_1e21_V_per_m2": -1.97, "asymmetry": 0, "Vzz_axis": "along c"}}, "mean_isomer_shift_mm_per_s": -0.35}, "structure": {"cell": {"a": 3.065, "c": 15.021}, "sites": [["Zr", "1a", 0, 0, 0], ["Ru", "1d", 0.5, 0.5, 0.5], ["Ru", "2h", 0.5, 0.5, 0.1106], ["Ru", "2h", 0.5, 0.5, 0.3054], ["Al", "2g", 0, 0, 0.2096], ["Al", "2g", 0, 0, 0.4029]], "relaxed_in": "r²SCAN", "starting_structure": "a calculated one from the Alexandria database"}, "ground_state": {"method": "r²SCAN", "program": "dft", "energy_above_hull_meV_per_atom": 45, "magnetic_order": "none"}, "notes_on_the_results": {"notes": ["At Ru1, a coarser mesh of k-points changes the quadrupole coupling by 0.02 mm/s.", "By Löwdin's projections, Ru1's d orbitals hold 7.60 electrons, and dxy + dx²−y² − (dxz + dyz)/2 − dz² is 0.00, with z along the axis of Vzz; Ru2's d orbitals hold 7.52 electrons, and dxy + dx²−y² − (dxz + dyz)/2 − dz² is +0.01, with z along the axis of Vzz; Ru3's d orbitals hold 7.59 electrons, and dxy + dx²−y² − (dxz + dyz)/2 − dz² is +0.02, with z along the axis of Vzz. These counts move charge from anions to cations, so they compare only between sites with like neighbours, and to about 0.03 electron. A positive imbalance makes Vzz more positive, but uneven p orbitals, which aren't counted, often outweigh it."]}, "run_times": {"this_property": ["r²SCAN single point with electric field gradients (10 atoms, 2,888 k-points): 20 s on 16 vCPUs (Intel Xeon).", "r²SCAN single point with electric field gradients (10 atoms, 1,350 k-points): 30 s on 4 vCPUs (Intel Xeon).", "r²SCAN single point (10 atoms, 676 k-points): 31 s on 4 vCPUs (Intel Xeon).", "Together these used 9.4 vCPU-minutes."]}}